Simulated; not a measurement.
{"formula": "PbBeGeO4", "space_group": "Cm", "property": "spin–orbit splittings at the band edges", "method": {"name": "r²SCAN with spin–orbit coupling", "program": "dft", "known_error": "In our tests on 11 semiconductors with no atom heavier than tellurium, r²SCAN's split-off energies were typically 5% under the measured ones (in Carrier and Wei, arXiv:cond-mat/0403409), while its gaps are usually too narrow, and its spin splittings have had only one test against measurement (Sakano et al., arXiv:1205.3005)."}, "notes": ["The bands, and so the gap, were made self-consistent with spin–orbit coupling, with no atom moved.", "Coordinates of k are in the reciprocal axes of the conventional cell.", "The remaining notes are on the crystal's structure and ground state.", "The gap in r²SCAN is typically 20 to 30% too narrow, by our tests.", "With spin–orbit coupling a gap in r²SCAN is usually too narrow, so it needn't be nearer the real one than the gap without."], "values": {"r²SCAN_gap_without_the_coupling_eV": 4.39, "r²SCAN_gap_with_the_coupling_eV": 4.01, "valence_top_at": "near k = (0, 0.56, 0)", "conduction_bottom_at": "near k = (0.37, 0.47, 0.12)", "valence_spin_splitting_meV": 21, "conduction_spin_splitting_meV": 280, "conduction_spin_splitting_coefficient_α_eV_Å": 0.89}, "structure": {"cell": {"a": 8.621, "b": 5.358, "c": 4.897, "beta": 123.11}, "sites": [["Pb", "2a", 0, 0, 0], ["Be", "2a", 0.255, 0, 0.7236], ["Ge", "2a", 0.502, 0, 0.4703], ["O", "2a", 0.29, 0, 0.0844], ["O", "2a", 0.4576, 0, 0.7773], ["O", "4b", 0.1272, 0.2349, 0.4943]], "relaxed_in": "r²SCAN", "starting_structure": "a calculated one, made by putting other elements into a structure from the Materials Project or the Crystallography Open Database and relaxing it with the learned potential PET-OMat"}, "ground_state": {"method": "r²SCAN", "program": "dft", "energy_above_hull_meV_per_atom": 19, "magnetic_order": "none"}, "notes_on_the_results": {"notes": ["Without the coupling, neither edge is a threefold level that lies clear of the other bands, so no split-off energy is given.", "Spins at the valence edge: the band's two branches lie 21 meV apart, with their spins along [1 0 −2]. The edge is a valley away from the k-points at which time reversal makes them meet, so it has no linear coefficient. Of such points the band comes nearest to the edge at the zone-boundary point k = (0.5, 0.5, 0), 73 meV lower, near which its branches part by 2αk, with α of 0.24 eV Å roughly along [1 2 2] and next to nothing across it.", "Spins at the conduction edge: the band's two branches lie 280 meV apart. The edge lies 0.164 Å⁻¹ from the zone-boundary point k = (0.5, 0.5, 0), where time reversal makes them meet, and 64 meV lower than the band there. Near that point they part by 2αk, with a linear coefficient α of 0.89 eV Å roughly along [0 0 1], 0.43 roughly along [1 3 1], and 0.16 at right angles to both. The spins mix Rashba's pattern with a radial one. Their component along any one axis makes up at most 84% of their squared length, with each direction of k weighted by its splitting squared. The points that are equivalent to it, or nearly, have other axes, and over them all the share is 70%. Rashba's pattern makes up 40% of the spins' squared length, with the same weights."]}, "run_times": {"this_property": ["r²SCAN+SOC single point with band energies (7 atoms, 105 k-points, with a search for the band edges over many further k-points): 25 s on 16 vCPUs (Intel Xeon)."]}}